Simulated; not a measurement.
{"formula": "MgAuO2", "space_group": "P-1", "property": "Bader charges", "method": {"name": "r²SCAN, with Bader's analysis of the density", "program": "our DFT code", "known_error": "In our tests on over 100 crystals, our DFT code's and VASP's mean charges of an element differed by 0.01 e in the median, and by about 0.3 e at most, in perchlorates, where our DFT code's match a calculation with all the electrons."}, "notes": ["Sites are numbered by element in the order of the structure's list, and are given only where an element's atoms differ by 0.05 e or more.", "A Bader charge is not an oxidation state: in a salt it's usually smaller, and in an alloy it also counts how the atoms share the space.", "Our own script averages the atoms' charges, and gives any maximum of the density on a bond between two like atoms of a non-metal or metalloid to those atoms.", "The values leave out spin–orbit coupling.", "The remaining notes are on the crystal's structure and ground state.", "In our tests on compounds of Rh, Ir, Pd, Pt or Au with oxygen or a halogen, the gap in r²SCAN was typically 30 to 50% narrower than HSE06's, which may itself be too wide."], "structure": {"cell": {"a": 3.846, "b": 5.189, "c": 5.829, "alpha": 110.08, "beta": 108.49, "gamma": 97.76}, "sites": [["Mg", "2i", 0.1993, 0.7689, 0.4955], ["Au", "1a", 0, 0, 0], ["Au", "1e", 0.5, 0.5, 0], ["O", "2i", 0.1258, 0.6521, 0.7833], ["O", "2i", 0.3677, 0.2024, 0.6329]], "relaxed_in": "r²SCAN", "starting_structure": "a calculated one from the Alexandria database"}, "values": {"mean_charges_e": {"Mg": 1.75, "Au": 0.73, "O": -1.24}, "charges_of_unlike_sites_e": {"Au1": 0.37, "Au2": 1.09, "O1": -1.14, "O2": -1.34}, "mean_basin_volumes_Å3": {"Mg": 5.0, "Au": 18.7, "O": 13.0}}, "ground_state": {"method": "r²SCAN", "program": "our DFT code", "energy_above_hull_meV_per_atom": 84, "magnetic_order": "none"}, "notes_on_the_results": {"notes": ["The remaining notes are on the crystal's structure and ground state.", "Another structure of this formula, one from the Materials Project in space group Cmmm, lies 18 meV per atom below the crystal."]}, "run_times": {"this_property": ["Our DFT code, r²SCAN single point with Bader charges (8 atoms, 396 k-points): 23 s on 4 vCPUs (AMD EPYC)."]}}